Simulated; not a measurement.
{"formula": "Sr4Cr3O10", "space_group": "I4/mmm", "property": "magnetocrystalline anisotropy and orbital moments", "method": {"name": "r²SCAN with spin–orbit coupling, by second variation with a local stand-in for r²SCAN's exchange–correlation kernel in the spins' response", "program": "dft", "known_error": "On insulators with first-row d³ or high-spin d⁵ ions in our tests, it missed the measured anisotropy by up to 0.35 meV per magnetic atom."}, "notes": ["The finest k-mesh has 800 points, with 219 empty bands and a smearing of 0.1 eV.", "The remaining notes are on the crystal's structure and ground state.", "r²SCAN+U can choose the wrong magnetic order, or give one to a crystal that really has none."], "caution": "Some of these results are doubtful; see the notes after them.", "structure": {"cell": {"a": 3.858, "c": 27.247}, "sites": [["Sr", "4e", 0, 0, 0.2998], ["Sr", "4e", 0, 0, 0.4324], ["Cr", "2a", 0, 0, 0], ["Cr", "4e", 0, 0, 0.1384], ["O", "4c", 0, 0.5, 0], ["O", "4e", 0, 0, 0.0685], ["O", "4e", 0, 0, 0.2074], ["O", "8g", 0, 0.5, 0.1374]], "relaxed_in": "r²SCAN+U (U = 1 eV on Cr)", "starting_structure": "a calculated one from the Open Quantum Materials Database"}, "values": {"anisotropy_constant_MJ_per_m3": null}, "ground_state": {"method": "r²SCAN+U", "program": "dft", "energy_above_hull_meV_per_atom": 20, "magnetic_order": "antiferromagnetic"}, "notes_on_the_results": {"notes": ["None of the figures below is given as a value, since r²SCAN loses the gap that the crystal has in its ground state.", "Spin–orbit coupling is added to the collinear state by second variation. In r²SCAN the spin moments within atomic spheres are Cr1 ±1.56, Cr2 ±1.65, O2 ±0.12, O3 ±0.04 μB. This calculation leaves out the U, so its moments and gap differ from the ground state's.", "The easiest direction comes out as c. Spins along [110] cost 0.0324 meV per magnetic atom more, and along [1 −1 0], the hardest, 0.0341. The barrier between the first two is K = 0.077 MJ/m³, to within about 0.039 from the k-points and their smearing. The order has less symmetry than the crystal, and this is for the domain whose spins are reversed by the shortest step along [1 −1 1] and kept by that along [111].", "Orbital moments within atomic spheres, in second variation, with the spins along c and then along [110], and positive where parallel to the atom's spin: Cr1 −0.019 and −0.030; Cr2 −0.058 and −0.040; O2 0.003 and 0.000; O3 0.005 and −0.001 μB.", "In the calculated order, spins are parallel out to 3.77 Å, and opposed in all of the Cr1–Cr1 pairs at 3.86 Å and in all of the Cr2–Cr2 pairs at 3.86 Å. An element's sites are numbered as they come in the structure. The real crystal's pattern can be another.", "The remaining notes are on the crystal's structure and ground state.", "In our tests on oxides of tetravalent or pentavalent Cr, so narrow a gap in r²SCAN with a U was typically a quarter of HSE06's. So it may be several times too narrow, though the only one that we could set against measurement was too wide."]}, "run_times": {"this_property": ["r²SCAN single point with force-theorem magnetic anisotropy, 3 runs (34 atoms, spin-polarised): from 51 s (60 k-points) to 4.0 min (100 k-points, 800-point k-mesh for the non-self-consistent bands) on 16 vCPUs (AMD EPYC), summing to 6.0 min.", "pymatgen, Ewald sums of magnetic dipoles: 1 s on 4 vCPUs (AMD EPYC).", "Together these used 97 vCPU-minutes."]}}